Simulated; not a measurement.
{"film": "amorphous In–Ga–Zn oxide (In:Ga:Zn = 1:1:2)", "defect": "one added H", "method": "Plane-wave PAW DFT in VASP 6.6.1, with the potentials In_d, Ga_d_GW, Zn, O and H, at 450 eV, in a periodic amorphous cell of about 72 metal atoms, made self-consistent at the one k-point (¼, ¼, ¼). Each run begins with a rough one in PBEsol, which in a charged cell gives a BRMIX warning, as it starts from neutral atoms. Every run is a single point at a structure that r²SCAN relaxed in our DFT code, in a cell that a learned potential had quenched. A defect's structure is a minimum from a search about one site. It needn't be the lowest there, nor its charge the stable one. The cell has one defect for about 100 O, and a uniform background cancels any charge. Its O are matched to the perfect film's by the least movement, which also names any vacant site, and a distance from the defect is from the nearest of that site and its H. r²SCAN and LAK are meta-GGAs, and HSE06 is a screened hybrid. A quadrupole coupling, as NMR sees it, is C_Q = eQV_zz/h, where V_zz is the largest principal value in size of the electric field gradient at the nucleus, with the atoms at rest and no spin. η is that tensor's asymmetry, from 0 to 1, and near 1 the sign of C_Q means little. Q is 2.85783 for ²H, −25.58 for ¹⁷O, 772 for ¹¹⁵In, 107 for ⁷¹Ga and 122 for ⁶⁷Zn, in mb (Pyykkö, Mol. Phys. 116, 1328, 2018), the last good to 8%. The cores are frozen, so their polarisation is left out. The atoms described are any H, any hydroxyl's O, the nearest metal to any H on metal and, where electrons are trapped, the nearby metal or pair of metals whose spheres gain most s electrons in r²SCAN. Beside an H, those must also match the metals that hold the electrons in our DFT code. If that leaves no O or no metal, the most changed one is added, which is that within 4 Å whose 1s level the defect moves most, up or down. In, Ga and Zn count as bonded to O within 2.65, 2.35 and 2.5 Å, and to H within 2.45, 2.2 and 2.25, and H to O within 1.3.", "film's_making": "The film is modelled by 8 cubic, periodic and stoichiometric cells of 162 atoms, with no surface and no hydrogen of their own. A learned potential cooled each from a melt, at 30 K/ps from 1,900 to 700 K, at no pressure. Most compositions were cooled more slowly, but those like this one then tend to crystallise. r²SCAN relaxed the cells to zero pressure, though a cube keeps a shear stress of about 1 GPa, and aged them: it put a vacancy (neutral, and +2) or a proton at each O, or a hydride beside each metal atom, relaxed, undid that and relaxed again, and kept any form that was over 0.04 eV lower with no O–O or metal–metal bond. A wider search can still find lower ones. A sputtered or ALD film isn't made so, and its structure may differ.", "known_errors": "Against PySCF's r²SCAN with all electrons in 11 small molecules, the gradients at In, Ga and Zn were on average 10 to 12% too small with the usual potentials, and 2 to 4% with semicore ones, which free the next s and p shells. With either they were about 4% too small at O, and 3% too large at H. In four cells of amorphous InGaZnO₄, semicore potentials raised In's by 10%, Ga's by 9% and Zn's by 4%. No value here is corrected for that. In five defects' cells with the usual potentials, a cutoff of 600 eV or four k-points moved an element's in r²SCAN by under 1% on average. No larger cell was tried, and no second code has repeated a film.", "lab_check": "Against seven measured couplings of Zn, Ga and O in crystalline oxides and hydroxides, r²SCAN's median miss was 20%, which misses our bar of 15%, LAK's 20% and HSE06's 18%. r²SCAN's were 20 to 26% too small at three Ga, 43% at the one Zn, and up to 17% too large at three O. With semicore potentials, which we tried afterwards, its median miss was 18%. We found none at In or H, or in a film.", "series": "Quadrupole couplings: added H atoms in amorphous In–Ga–Zn oxide (In:Ga:Zn = 1:1:2)", "cell": {"name": "cell 7, site 108", "atoms_with_no_defect": "In18 Ga18 Zn36 O90", "side_Å": 12.91, "film's_density_g/cm³": 5.67}, "charge": "−1", "hydrogen_is": "H on metal", "atoms_within_4_Å_of_the_defect_or_described_below,_by_their_numbers_in_this_cell,_xyz_in_Å": "H 162: 0.00 0.00 0.00; Zn 58: -0.30 1.10 1.13; Zn 67: -1.19 -1.49 -0.09; Ga 35: 1.36 -0.64 -2.05; O 108: 2.21 0.72 -1.16; Zn 52: 1.10 2.24 -0.81; O 106: -2.11 0.02 -1.57; O 154: 0.30 -2.11 -1.61; O 141: -0.14 -2.53 1.24; O 161: -0.03 0.06 2.83; O 111: -2.49 -0.75 1.38; Ga 21: 0.84 -1.54 2.42; O 72: -2.08 2.00 1.02; O 85: 0.53 2.90 0.99; Ga 18: -1.11 1.08 -2.74; O 121: -0.40 2.54 -1.91; O 101: 2.53 -1.11 1.92; O 90: 0.31 0.09 -3.42; In 13: -3.49 0.62 0.03; Ga 25: -1.78 -0.34 3.09; Zn 43: 0.66 -3.72 -0.04; O 88: -2.89 -2.60 -0.75", "about_this_form": ["A wider search in r²SCAN has since found a lower form at this site and charge.", "The perfect film here is a lower form of the cell, to which the search for this defect led.", "This form came from a search for H on metal, which usually isn't the lowest at this charge: in r²SCAN a hydroxyl beside a metal–metal bond is often lower."], "nuclei": [{"nucleus": "²H of atom 162", "is": "an H on metal", "neighbours_(and_how_many_O_each_metal_has)": "Zn at 1.60 Å (3 O), Zn at 1.91 Å (5 O); nearest O at 2.60 and 2.63 Å", "C_Q_MHz": {"r²SCAN": 0.058, "LAK": 0.059, "HSE06": 0.059}, "η": {"r²SCAN": 0.38, "LAK": 0.39, "HSE06": 0.4}}, {"nucleus": "¹⁷O of atom 108", "is": "the most changed O within 4 Å", "neighbours_(and_how_many_O_each_metal_has)": "Ga at 1.83 Å (4 O), Zn at 1.91 Å (4 O), In at 2.31 Å (6 O)", "from_the_defect_Å": 2.6, "in_the_perfect_film": "Ga at 1.83 Å (4 O), Zn at 1.97 Å (4 O), Zn at 1.97 Å (4 O)", "moved_from_there_Å": 1.41, "in_the_perfect_film_in_r²SCAN": {"C_Q_MHz": -4.85, "η": 0.97}, "C_Q_MHz": {"r²SCAN": -5.23, "LAK": -4.96, "HSE06": -5.42}, "η": {"r²SCAN": 0.82, "LAK": 0.76, "HSE06": 0.84}}, {"nucleus": "⁶⁷Zn of atom 58", "is": "the nearest metal to an H on metal", "neighbours": "O at 1.99, 2.00 and 2.01 Å; H at 1.60 Å; nearest metal Zn at 2.66 Å", "from_the_defect_Å": 1.6, "in_the_perfect_film": "O at 1.97, 1.97, 2.00 and 2.04 Å; nearest metal Zn at 2.61 Å", "moved_from_there_Å": 0.21, "in_the_perfect_film_in_r²SCAN": {"C_Q_MHz": 20.0, "η": 0.17}, "C_Q_MHz": {"r²SCAN": -16.0, "LAK": -16.5, "HSE06": -17.0}, "η": {"r²SCAN": 0.71, "LAK": 0.7, "HSE06": 0.68}}], "other_atoms_within_4_Å": {"columns": "the atom (and its neighbours), its distance from the defect in Å, C_Q in MHz in the perfect film in r²SCAN, the same here in r²SCAN, LAK and HSE06, and η here in r²SCAN", "rows": ["Zn 67 (5 O and 1 H, was 4 O) 1.91 28.7 10.2 10.0 9.9 0.91", "Ga 35 (4 O) 2.54 -10.7 -22.2 -22.4 -23.3 0.71", "Zn 52 (4 O) 2.62 -15.4 24.4 24.8 24.9 0.52", "O 106 (InGaZn2, was InGaZn) 2.63 4.09 4.32 4.18 4.47 0.85", "O 154 (InGaZn2) 2.67 3.24 -3.28 -3.15 -3.44 0.93", "O 141 (GaZn2) 2.82 3.07 -3.07 -2.92 -3.22 0.89", "O 161 (Ga2Zn) 2.83 4.14 4.17 3.96 4.22 0.49", "O 111 (InGaZn2) 2.94 -2.57 -2.94 -2.83 -3.07 0.43", "Ga 21 (4 O) 2.99 -13.1 -11.1 -11.1 -11.7 0.67", "O 72 (In2Zn2) 3.06 3.27 -3.11 -2.85 -3.36 0.96", "O 85 (InZn3) 3.11 2.19 3.21 2.91 3.40 0.26", "Ga 18 (4 O) 3.15 -8.9 -7.2 -7.1 -7.5 0.75", "O 121 (GaZn2) 3.20 3.69 4.06 3.69 4.23 0.67", "O 101 (GaZn2) 3.37 5.32 5.18 4.77 5.39 0.17", "O 90 (Ga2Zn) 3.44 5.19 5.76 5.36 5.96 0.28", "In 13 (6 O) 3.54 -129 -155 -153 -164 0.62", "Ga 25 (4 O) 3.58 -17.4 -16.5 -16.4 -17.1 0.87", "Zn 43 (5 O) 3.77 14.3 -12.2 -12.3 -12.7 0.92", "O 88 (GaZn3) 3.96 2.09 2.15 2.06 2.21 0.85"]}, "run_times": ["r²SCAN ground state, with core levels and field gradients, in VASP, 2 runs (162 to 163 atoms): 607 to 815 s each on 16 vCPUs (AMD EPYC, Intel Xeon).", "LAK ground state, with core levels and field gradients, in VASP (163 atoms): 640 s on 16 vCPUs (Intel Xeon).", "HSE06 ground state, with core levels and field gradients, in VASP (163 atoms): 3,616 s on 16 vCPUs (AMD EPYC)."]}